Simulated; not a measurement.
{"formula": "La2Te4O11", "space_group": "C2/c", "property": "surface energy and band edges", "of": {"face": "(0 0 1)", "termination": "half a plane of O, with Te at 0.77 Å beneath it as cut"}, "method": {"name": "r²SCAN on a slab, with HSE06 for the band edges that are marked so", "program": "dft", "known_error": "In our tests on ten faces, ionisation energies were on average 0.4 eV off in HSE06 and 0.8 in r²SCAN, and up to 1.1 and 1.7 too low (MgO), and seven faces' affinities 0.3 and 0.4 eV off on average, and up to 0.9 and 1.2; the surface energy is untested."}, "notes": ["The band edges are the crystal's own, and leave out the face's states in the gap.", "The cut leaves half of one plane on each side, and a face that ends in a whole plane can have very different values.", "The cut breaks 2.9 Te–O (2.00 Å) bonds per nm², for the two new faces together.", "The slab is bare and stoichiometric. A learned potential (PET-OMat) chose its cut and starting positions, from which r²SCAN relaxed it, with its middle held. A reconstruction may have been missed.", "The values leave out spin–orbit coupling.", "The remaining notes are on the crystal's structure and ground state.", "The gap in r²SCAN is typically 20 to 30% too narrow, by our tests."], "structure": {"cell": {"a": 12.864, "b": 5.318, "c": 16.556, "beta": 105.32}, "sites": [["La", "8f", 0.1184, 0.2453, 0.038], ["Te", "8f", 0.1177, 0.2278, 0.7019], ["Te", "8f", 0.1324, 0.2203, 0.3723], ["O", "4e", 0, 0.651, 0.25], ["O", "8f", 0.0261, 0.0968, 0.6026], ["O", "8f", 0.075, 0.3754, 0.4527], ["O", "8f", 0.1443, 0.4508, 0.1717], ["O", "8f", 0.2066, 0.0389, 0.9411], ["O", "8f", 0.2513, 0.4281, 0.3722]], "relaxed_in": "r²SCAN", "starting_structure": "a measured one from the Crystallography Open Database", "slab": {"atoms": 136, "thickness_A": 31.9, "surface_cell": {"a": 5.32, "b": 12.86, "gamma": 90.0}}}, "values": {"surface_energy_J_per_m2": 0.29, "ionisation_energy_eV": 5.76, "electron_affinity_eV": 1.89, "ionisation_energy_hse06_eV": 6.27, "electron_affinity_hse06_eV": 1.58, "gap_at_face_eV": 3.42, "empty_surface_states_below_conduction_bottom_eV": 0.45, "tensile_surface_stress_averaged_over_directions_N_per_m": 0.1, "outer_atoms_move_out_from_slab_middle_A": {"O": -0.54}}, "ground_state": {"method": "r²SCAN", "program": "dft", "energy_above_hull_meV_per_atom": 0, "magnetic_order": "none"}, "run_times": {"this_property": ["The learned potential PET-OMat, first guess at the structure, which DFT may not use (34 atoms): 12 s on 4 vCPUs (AMD EPYC).", "The learned potential PET-OMat, screening and relaxations of candidate slabs, 3 runs (at most 128 atoms): from 2.8 min (1 face) to 13 min (13 faces) on 16 vCPUs (AMD EPYC), summing to 20 min.", "r²SCAN relaxation in a fixed cell, 6 runs (cell with vacuum): from 57 s (68 atoms, 4 k-points, 9 steps) to 3.9 min (136 atoms, 8 k-points, 9 steps) on 16 vCPUs, summing to 10 min.", "r²SCAN single point, 11 runs: from 15 s (68 atoms, 3 k-points, cell with vacuum) to 2.8 min (136 atoms, 8 k-points, cell with vacuum) on 16 vCPUs, summing to 10 min.", "r²SCAN single point (34 atoms, 24 k-points): 20 s on 4 vCPUs (AMD EPYC).", "r²SCAN single point with band energies, 3 runs (cell with vacuum): from 3.8 min (102 atoms, 8 k-points, bands at 14 k-points) to 11 min (136 atoms, 8 k-points, bands at 18 k-points) on 16 vCPUs (Intel Xeon), summing to 21 min.", "r²SCAN single point with band energies, 2 runs (34 atoms, bands at 1 k-point): 17 s (12 k-points) and 18 s (15 k-points) on 4 vCPUs (Intel Xeon).", "HSE06 single point with band energies (34 atoms, 12 k-points, bands at 3 k-points): 70 s on 16 vCPUs (Intel Xeon).", "HSE06 single point, 3 runs (3 k-points, cell with vacuum): from 1.9 min (68 atoms) to 5.1 min (102 atoms) on 16 vCPUs (Intel Xeon), summing to 9.7 min.", "Together these used 19 vCPU-hours.", "These runs were for 3 cuts of its faces together."]}}